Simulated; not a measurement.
{"formula": "SrCdAsI", "space_group": "R-3m", "property": "electric field gradients and quadrupole couplings", "method": {"name": "r²SCAN+rVV10", "program": "dft", "known_error": "In our tests on 74 crystals, 83 quadrupole couplings of various elements lay typically 10% from the measured ones, and within 25% four times in five, though small ones can be far off."}, "notes": ["The gradients are for atoms at rest. Vzz is the tensor's principal value of largest size. A coupling is the size of eQVzz/h, for the isotope's tabulated quadrupole moment Q (Stone, IAEA, INDC(NDS)-0833, 2021).", "Spin–orbit coupling is left out, which can move the gradients at and beside I. In our tests it moved some heavy elements' by next to nothing, and Bi's in Bi₂Se₃ by over half.", "The remaining notes are on the crystal's structure and ground state.", "With spin–orbit coupling a gap in r²SCAN+rVV10 is usually too narrow, so it needn't be nearer the real one than the gap without."], "caution": "The crystal's structure or ground state is in some doubt; see the notes after the results.", "values": {"sites": {"Sr": {"Vzz_1e21_V_per_m2": -0.099, "asymmetry": 0.0, "isotope": "87Sr", "quadrupole_coupling_size_MHz": 0.727, "highest_NQR_line_MHz": 0.121}, "Cd": {"Vzz_1e21_V_per_m2": 0.72, "asymmetry": 0.0}, "As": {"Vzz_1e21_V_per_m2": -2.56, "asymmetry": 0.0, "isotope": "75As", "quadrupole_coupling_size_MHz": 19.3, "highest_NQR_line_MHz": 9.63}, "I": {"Vzz_1e21_V_per_m2": 3.1, "asymmetry": 0.0, "Vzz_axis": "along c", "isotope": "127I", "quadrupole_coupling_size_MHz": 51.6, "highest_NQR_line_MHz": 15.5}}}, "structure": {"cell": {"a": 4.51, "c": 43.893}, "sites": [["Sr", "6c", 0, 0, 0.0838], ["Cd", "6c", 0, 0, 0.3111], ["As", "6c", 0, 0, 0.3751], ["I", "6c", 0, 0, 0.2056]], "relaxed_in": "r²SCAN+rVV10", "starting_structure": "a calculated one from the Alexandria database"}, "ground_state": {"method": "r²SCAN+rVV10", "program": "dft", "energy_above_hull_meV_per_atom": 18, "magnetic_order": "none"}, "notes_on_the_results": {"notes": ["By Löwdin's projections, I's p orbital along the axis of Vzz holds 1.77 electrons, and the two across it 1.77 each on average. These counts move charge from anions to cations, so they compare only between sites with like neighbours, and to about 0.03 electron. In our tests an imbalance of under 0.2 electron followed the gradient poorly.", "The remaining notes are on the crystal's structure and ground state.", "At its size, the gap in r²SCAN+rVV10 is typically 20 to 40% too narrow, by our tests, and can be under half the real one."]}, "run_times": {"this_property": ["r²SCAN+rVV10 single point with electric field gradients (8 atoms, 169 k-points): 19 s on 4 vCPUs (Intel Xeon).", "r²SCAN+rVV10 single point (8 atoms, 169 k-points): 42 s on 4 vCPUs (Intel Xeon).", "Together these used 4.1 vCPU-minutes."]}}